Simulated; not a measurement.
{"material": "ZrO2 with N on 3.12% of the anion sites and compensating vacancies on 1.56% of the O sites, stress-free", "series": ["Fluorite oxides with 2 N on anion sites and 1 anion vacancy, in a cell of 32 formula units, stress-free: the host changes", "ZrO2 with 2n N on anion sites and n anion vacancies, in a cell of 32 formula units, stress-free: the number n changes"], "method": "Plane-wave PAW DFT in our DFT code, with static nuclei, in a neutral periodic cell of 32 formula units, Zr32O61N2. Structures were searched with the learned potential PET-MAD, which also proposed the steps, and relaxed on r²SCAN+rVV10's forces at the k-point (¼, ¼, ¼). Values in r²SCAN, PBEsol and LDA are each relaxed again in that functional, on its own lattice, and HSE06's are single points on the r²SCAN+rVV10 structures. Energies, gaps and charges are taken on four k-points that include Γ, after a search for lower electronic states, which also tries spin in the main method, and in the others if the gap is narrow. A gap is between the last filled and the first empty level there, a defect's included. The smooth cutoff is centred at 570 eV, or 510 eV in HSE06. The cell's edges are free and its angles held, but for the monoclinic phase's own. The polar phase's long axis is a, its polar and spacer layers alternate along b, and its polar axis is c. Space groups are those of the pure oxides. Each phase was tested for a plateau by relaxing its atoms further, towards 0.001 eV/Å, and then its cell if they moved, and any fall of over 0.5 meV per formula unit was kept. Coordinations are Hoppe's effective ones, with their weighted bond lengths. PET-MAD tried each compensating vacancy or guest anion on each site in turn, separately in each stress-free phase. The search for the tetragonal phase leans against forms in which Hf and Zr lose their eighth bond, and of two searches for a sevenfold phase, one that keeps it whole is preferred to one that half collapses. Two cells' levels are lined up by the mean electrostatic potential at their O atoms. There is no vibrational, surface or interface energy.", "known_errors": ["The checks against measurements give mean differences, for r²SCAN+rVV10 unless another method is named. Our marks were set beforehand. A value's is in brackets, and changes between compositions or stresses have to be within 50% of their size, with 80% going the right way.", "The polar phase's lattice constants, against measured ones of HfO2 with Ce, Y or Zr and of ZrO2: 0.6% off on 16 values (mark 1%). This met our marks.", "The HSE06 gap, against a film of Hf0.5Zr0.5O2: 6% too high on 1 value (mark 10%). This met our marks.", "The tetragonal phase's energy over the monoclinic's at 0 K, against the heats of that change in hot HfO2 and ZrO2: 28% too high on 2 values (mark 30%); the change is 98% off. This missed our marks.", "Whether the dopants with which one lab found a high remanent polarisation (Y, La, Sr, Ba, Nd, Sm and Er) favour polar over monoclinic HfO2, at 6.25%, more than those with a low one (Al, Ga, In, Mg, Co and Ni): 42 of 42 pairs go the right way. This met our marks. The order within either group wasn't tested.", "Which way HfO2's phases move with more Y, Sr, Ba, Mg or Ce, against experiment: 5 of 6 go the right way. This met our marks. The wrong one is Mg's.", "Other dopants weren't checked, nor the effects of vacancies or strain.", "VASP's r²SCAN+rVV10 differs by 6% on 23 energies (of 36 meV per formula unit on average).", "In undoped crystals, on 33 energies (of 47 meV per formula unit on average), the differences from the RPA are 6% for r²SCAN+rVV10, 33% for r²SCAN, 13% for PBEsol, 35% for LDA and 50% for HSE06.", "A doped cell's stress-free phases are searched twice, the second time harder. So a lower form may remain.", "Another quasi-random arrangement of the dopants changed 84 energies between phases by 24% on average, and 28 meV per formula unit at most."], "energy_over_the_polar_phase_meV_per_formula_unit": {"monoclinic (P2₁/c)": {"r²SCAN+rVV10": -40.9, "r²SCAN": -56.6, "PBEsol": -57.4, "LDA": -44.6, "HSE06": -70.0, "methods_agree_on_the_sign": "yes"}, "antipolar orthorhombic (Pbca)": {"r²SCAN+rVV10": -10.5, "r²SCAN": -7.4, "PBEsol": -8.4, "LDA": -9.7, "HSE06": -5.3, "methods_agree_on_the_sign": "yes"}, "tetragonal (P4₂/nmc)": {"r²SCAN+rVV10": 10.6, "r²SCAN": 16.7, "PBEsol": 12.4, "LDA": -6.0, "HSE06": 18.1, "methods_agree_on_the_sign": "no"}}, "lowest_of_these": {"r²SCAN+rVV10": "monoclinic", "r²SCAN": "monoclinic", "PBEsol": "monoclinic", "LDA": "monoclinic", "HSE06": "monoclinic"}, "changes": {"from": "ZrO2, stress-free", "the monoclinic (P2₁/c) phase's energy over the polar phase's, in meV per formula unit": {"r²SCAN+rVV10": -6.7, "r²SCAN": -6.2, "PBEsol": -4.7, "LDA": -5.1, "HSE06": -7.3, "methods_agree_on_the_sign": "yes"}, "the antipolar orthorhombic (Pbca) phase's energy over the polar phase's, in meV per formula unit": {"r²SCAN+rVV10": 3.3, "r²SCAN": 2.6, "PBEsol": 2.8, "LDA": 3.5, "HSE06": 2.1, "methods_agree_on_the_sign": "yes"}, "the tetragonal (P4₂/nmc) phase's energy over the polar phase's, in meV per formula unit": {"r²SCAN+rVV10": -16.2, "r²SCAN": -13.7, "PBEsol": -13.6, "LDA": -16.1, "HSE06": -13.6, "methods_agree_on_the_sign": "yes"}, "the polar phase's gap, in eV": {"r²SCAN+rVV10": -0.72, "r²SCAN": -0.67, "PBEsol": -0.57, "LDA": -0.63, "HSE06": -0.88, "methods_agree_on_the_sign": "yes"}, "the polar phase's last filled and first empty levels, in eV": {"HSE06": [0.32, -0.55]}}, "phases": {"polar orthorhombic (Pca2₁)": {"search": "PET-MAD relaxed 211 starts, of which 211 kept this phase, and r²SCAN+rVV10 refined 15.", "r²SCAN+rVV10": {"a_b_c_A": [5.266, 5.064, 5.102], "volume_per_cation_site_A3": 34.02, "by_element": {"Zr": {"coordination": 6.7, "bond_A": 2.146, "bader_charge_e": 2.67}, "O": {"coordination": 3.4, "bond_A": 2.146, "bader_charge_e": -1.35}, "N": {"coordination": 3.8, "bond_A": 2.137, "bader_charge_e": -1.69}}, "mean_anion_shifts_from_fluorite_A": {"tetragonal_along_a": 0.342, "polar_along_c": 0.273, "antipolar_along_c": 0.265}, "rms_shift_from_the_pure_phase_A": 0.08}, "r²SCAN": {"a_b_c_A": [5.281, 5.075, 5.116]}, "PBEsol": {"a_b_c_A": [5.252, 5.054, 5.089]}, "LDA": {"a_b_c_A": [5.208, 5.02, 5.051]}, "gap_eV": {"r²SCAN+rVV10": 3.68, "r²SCAN": 3.73, "PBEsol": 3.3, "LDA": 3.27, "HSE06": 4.64}, "lowest_sites_found": [{"what": "N", "bonded_sites": ["Zr", "Zr", "Zr", "Zr"], "nearest_vacancy_A": 4.2}, {"what": "N", "bonded_sites": ["Zr", "Zr", "Zr", "Zr"], "nearest_vacancy_A": 2.5}, {"what": "anion vacancy", "bonded_sites": ["Zr", "Zr", "Zr"]}]}, "monoclinic (P2₁/c)": {"search": "PET-MAD relaxed 211 starts, of which 211 kept this phase, and r²SCAN+rVV10 refined 14.", "r²SCAN+rVV10": {"a_b_c_A": [5.308, 5.145, 5.221], "angles_deg": [90.0, 90.0, 99.3], "volume_per_cation_site_A3": 35.17, "by_element": {"Zr": {"coordination": 6.6, "bond_A": 2.142, "bader_charge_e": 2.67}, "N": {"coordination": 3.8, "bond_A": 2.141, "bader_charge_e": -1.71}, "O": {"coordination": 3.4, "bond_A": 2.143, "bader_charge_e": -1.34}}}, "r²SCAN": {"a_b_c_A": [5.334, 5.164, 5.223], "angles_deg": [90.0, 90.0, 99.5]}, "PBEsol": {"a_b_c_A": [5.305, 5.141, 5.205], "angles_deg": [90.0, 90.0, 99.7]}, "LDA": {"a_b_c_A": [5.252, 5.099, 5.175], "angles_deg": [90.0, 90.0, 99.6]}, "gap_eV": {"r²SCAN+rVV10": 3.84, "r²SCAN": 3.88, "PBEsol": 3.44, "LDA": 3.4, "HSE06": 4.83}, "last_filled_and_first_empty_levels'_shifts_from_the_polar_phase_eV": {"HSE06": [-0.09, 0.09]}, "lowest_sites_found": [{"what": "N", "bonded_sites": ["Zr", "Zr", "Zr", "Zr"], "nearest_vacancy_A": 4.1}, {"what": "N", "bonded_sites": ["Zr", "Zr", "Zr", "Zr"], "nearest_vacancy_A": 2.5}, {"what": "anion vacancy", "bonded_sites": ["Zr", "Zr", "Zr"]}]}, "antipolar orthorhombic (Pbca)": {"search": "PET-MAD relaxed 211 starts, of which 211 kept this phase, and r²SCAN+rVV10 refined 13.", "r²SCAN+rVV10": {"a_b_c_A": [5.257, 5.039, 5.105], "volume_per_cation_site_A3": 33.81, "by_element": {"Zr": {"coordination": 6.7, "bond_A": 2.149, "bader_charge_e": 2.67}, "O": {"coordination": 3.4, "bond_A": 2.148, "bader_charge_e": -1.35}, "N": {"coordination": 3.8, "bond_A": 2.132, "bader_charge_e": -1.68}}}, "r²SCAN": {"a_b_c_A": [5.266, 5.052, 5.118]}, "PBEsol": {"a_b_c_A": [5.244, 5.029, 5.092]}, "LDA": {"a_b_c_A": [5.206, 4.994, 5.052]}, "gap_eV": {"r²SCAN+rVV10": 3.59, "r²SCAN": 3.66, "PBEsol": 3.21, "LDA": 3.17, "HSE06": 4.56}, "last_filled_and_first_empty_levels'_shifts_from_the_polar_phase_eV": {"HSE06": [0.04, -0.04]}, "lowest_sites_found": [{"what": "N", "bonded_sites": ["Zr", "Zr", "Zr", "Zr"], "nearest_vacancy_A": 4.2}, {"what": "N", "bonded_sites": ["Zr", "Zr", "Zr", "Zr"], "nearest_vacancy_A": 2.5}, {"what": "anion vacancy", "bonded_sites": ["Zr", "Zr", "Zr"]}]}, "tetragonal (P4₂/nmc)": {"search": "PET-MAD relaxed 211 starts, of which 210 kept this phase, and r²SCAN+rVV10 refined 18.", "r²SCAN+rVV10": {"a_b_c_A": [5.181, 5.089, 5.084], "volume_per_cation_site_A3": 33.51, "by_element": {"Zr": {"coordination": 6.7, "bond_A": 2.16, "bader_charge_e": 2.68}, "O": {"coordination": 3.4, "bond_A": 2.159, "bader_charge_e": -1.35}, "N": {"coordination": 3.8, "bond_A": 2.165, "bader_charge_e": -1.74}}, "rms_shift_from_the_pure_phase_A": 0.1, "share_of_Hf_and_Zr_with_eight_bonds_of_those_that_vacancies_allow": 1}, "r²SCAN": {"a_b_c_A": [5.206, 5.101, 5.096]}, "PBEsol": {"a_b_c_A": [5.159, 5.076, 5.072]}, "LDA": {"a_b_c_A": [5.096, 5.037, 5.033]}, "gap_eV": {"r²SCAN+rVV10": 3.95, "r²SCAN": 4.0, "PBEsol": 3.45, "LDA": 3.37, "HSE06": 4.96}, "last_filled_and_first_empty_levels'_shifts_from_the_polar_phase_eV": {"HSE06": [0.22, 0.54]}, "lowest_sites_found": [{"what": "N", "bonded_sites": ["Zr", "Zr", "Zr", "Zr"], "nearest_vacancy_A": 2.6}, {"what": "anion vacancy", "bonded_sites": ["Zr", "Zr", "Zr", "Zr"]}, {"what": "N", "bonded_sites": ["Zr", "Zr", "Zr", "Zr"], "nearest_vacancy_A": 2.6}]}, "non-polar orthorhombic (Pbcn)": {"search": "PET-MAD relaxed 515 starts, of which 21 kept this phase, and r²SCAN+rVV10 refined 7.", "not_found": "In r²SCAN+rVV10 it relaxed to a structure nearer to the tetragonal phase. It ended 0.10 Å rms from the pure tetragonal phase, with 0 atoms over 0.7 Å from its sites, and 5% of the way to the antipolar phase. That end lies at +20.6 meV per formula unit from the polar phase."}}, "r²SCAN+rVV10_structure_of_the_polar_phase": {"cell_A": [[10.532, 0.0, 0.0], [0.0, 10.129, 0.0], [0.0, 0.0, 10.205]], "fractional_positions": {"Zr": "0.0143 0.0071 0.0003; 0.0269 0.0285 0.5138; 0.9846 0.2433 0.2494; 0.9870 0.2433 0.7508; 0.0175 0.5056 0.9947; 0.0118 0.5166 0.4964; 0.9886 0.7304 0.2350; 0.9836 0.7401 0.7491; 0.2323 0.0077 0.2490; 0.2339 0.0105 0.7502; 0.2653 0.2402 0.0003; 0.2649 0.2419 0.4990; 0.2361 0.5066 0.2507; 0.2328 0.5085 0.7465; 0.2664 0.7416 0.9978; 0.2647 0.7428 0.4978; 0.5158 0.0086 0.9995; 0.5169 0.0096 0.4992; 0.4857 0.2408 0.2485; 0.4845 0.2408 0.7508; 0.5164 0.5064 0.0031; 0.5108 0.5041 0.5018; 0.4842 0.7413 0.2494; 0.4819 0.7407 0.7507; 0.7371 0.0079 0.2482; 0.7362 0.0089 0.7486; 0.7658 0.2413 0.0017; 0.7666 0.2418 0.5001; 0.7396 0.5136 0.2579; 0.7342 0.5041 0.7527; 0.7637 0.7409 0.9996; 0.7497 0.7343 0.5077", "O": "0.1344 0.1422 0.1256; 0.1211 0.1487 0.3720; 0.1152 0.1429 0.8793; 0.0677 0.4094 0.1781; 0.1827 0.4127 0.4312; 0.0627 0.4163 0.6840; 0.1841 0.4077 0.9274; 0.1359 0.6396 0.1203; 0.1193 0.6459 0.3696; 0.1308 0.6467 0.6209; 0.1164 0.6440 0.8726; 0.0657 0.9086 0.1792; 0.1641 0.9026 0.4250; 0.0694 0.9059 0.6778; 0.1817 0.9082 0.9305; 0.3844 0.1045 0.1251; 0.3664 0.1025 0.3756; 0.3883 0.1061 0.6253; 0.3658 0.1065 0.8759; 0.3173 0.3388 0.1805; 0.4357 0.3383 0.4276; 0.3190 0.3430 0.6790; 0.4345 0.3392 0.9325; 0.3854 0.6061 0.1257; 0.3647 0.6063 0.3758; 0.3810 0.6070 0.6247; 0.3651 0.6054 0.8750; 0.3164 0.8395 0.1794; 0.4309 0.8432 0.4275; 0.3184 0.8423 0.6765; 0.4324 0.8416 0.9278; 0.6343 0.1427 0.1248; 0.6188 0.1436 0.3751; 0.6353 0.1420 0.6250; 0.6163 0.1423 0.8749; 0.5681 0.4098 0.1828; 0.6859 0.4130 0.4357; 0.5661 0.4068 0.6811; 0.6836 0.4083 0.9316; 0.6371 0.6443 0.1301; 0.6082 0.6407 0.3794; 0.6283 0.6381 0.6311; 0.6145 0.6431 0.8788; 0.5692 0.9078 0.1773; 0.6917 0.9068 0.4246; 0.5726 0.9029 0.6730; 0.6825 0.9069 0.9248; 0.8847 0.1085 0.1264; 0.8717 0.1012 0.3781; 0.8817 0.1092 0.6287; 0.8653 0.1052 0.8771; 0.8157 0.3415 0.1840; 0.9322 0.3439 0.4284; 0.8156 0.3389 0.6812; 0.9329 0.3391 0.9330; 0.8849 0.6016 0.1206; 0.8785 0.6040 0.6299; 0.8648 0.6064 0.8757; 0.8231 0.8437 0.1755; 0.8261 0.8475 0.6634; 0.9315 0.8401 0.9256", "N": "0.1341 0.1477 0.6264; 0.8706 0.6382 0.3784"}}, "run_times": ["one phase's search with PET-MAD, and its r²SCAN+rVV10 relaxations in our DFT code, 2 runs (95 atoms): 1,116 to 1,237 s each on 4 vCPUs (AMD EPYC).", "one phase's search with PET-MAD, and its r²SCAN+rVV10 relaxations in our DFT code, 8 runs (95 atoms): 667 to 4,152 s each on 8 vCPUs (AMD EPYC).", "tighter r²SCAN+rVV10 relaxations of the phases in our DFT code, 4 runs (95 atoms): 55 to 128 s each on 8 vCPUs (AMD EPYC, Intel Xeon).", "r²SCAN+rVV10 single points in our DFT code, with a search for lower electronic states and Bader charges (95 atoms): 874 s on 16 vCPUs (AMD EPYC).", "the phases, bands and saddle relaxed again in r²SCAN, in our DFT code, with steps from PET-MAD (95 atoms): 1,802 s on 8 vCPUs (AMD EPYC).", "tighter r²SCAN relaxations of the phases in our DFT code (95 atoms): 252 s on 8 vCPUs (Intel Xeon).", "r²SCAN single points in our DFT code, with a search for lower electronic states (95 atoms): 325 s on 16 vCPUs (AMD EPYC).", "the phases, bands and saddle relaxed again in PBEsol, in our DFT code, with steps from PET-MAD (95 atoms): 1,446 s on 8 vCPUs (AMD EPYC).", "tighter PBEsol relaxations of the phases in our DFT code (95 atoms): 114 s on 8 vCPUs (AMD EPYC).", "PBEsol single points in our DFT code, with a search for lower electronic states (95 atoms): 87 s on 16 vCPUs (AMD EPYC).", "the phases, bands and saddle relaxed again in LDA, in our DFT code, with steps from PET-MAD (95 atoms): 1,346 s on 8 vCPUs (AMD EPYC).", "tighter LDA relaxations of the phases in our DFT code (95 atoms): 357 s on 8 vCPUs (Intel Xeon).", "LDA single points in our DFT code, with a search for lower electronic states (95 atoms): 89 s on 16 vCPUs (AMD EPYC).", "HSE06 single points in our DFT code, with a search for lower electronic states (95 atoms): 72 s on one H200."]}